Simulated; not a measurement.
{"formula": "KTl2AlF6", "space_group": "Fm-3m", "property": "relaxed structure and formation energy", "method": {"name": "r²SCAN", "program": "our DFT code", "known_error": "On oxides and halides in our tests, it missed measured formation enthalpies by 0.07 eV per atom and volumes by 1% on average. Its competing phases and elements may have used any of our builds. Put on one zero, their energies agreed within 0.13 meV per atom in nine of ten, but about one magnetic run in fifty ended in another state."}, "notes": ["A learned potential took the relaxation's first steps, and DFT finished it. No distortion of lower symmetry was looked for, except any that an order of spins or orbitals brings, so the crystal may be unstable against one.", "The values with spin–orbit coupling rest on a further run, with no atom moved. All the others leave it out. In our tests on six compounds, our DFT code and VASP differed by 0.01 eV per atom on average in the coupling's effect on the formation energy.", "The hull is built from a list of measured and predicted phases of these elements, in the same method. Most of those were relaxed by a learned potential and then loosely by DFT, which in a few left the potential's cell as it was.", "Without spin–orbit coupling, which lowers free atoms of Tl, Pb, Bi and Po, the cohesive energy is too high.", "The formation energy is relative to bcc K, hcp Tl, fcc Al and F₂ molecules.", "Without spin–orbit coupling, the gap in r²SCAN of a halide of Tl or Pb is typically about 10% too narrow.", "With spin–orbit coupling a gap in r²SCAN is usually too narrow, so it needn't be nearer the real one than the gap without."], "caution": "Some of these results are doubtful; see the notes after them.", "structure": {"cell": {"a": 8.656}, "sites": [["K", "4a", 0, 0, 0], ["Tl", "8c", 0.25, 0.25, 0.25], ["Al", "4b", 0.5, 0.5, 0.5], ["F", "24e", 0.2905, 0, 0]], "relaxed_in": "r²SCAN", "before_relaxation": {"source": "a calculated one from the Open Quantum Materials Database", "space_group": "Fm-3m", "cell": {"a": 8.514}, "sites": [["K", "4a", 0, 0, 0], ["Tl", "8c", 0.25, 0.25, 0.25], ["Al", "4b", 0.5, 0.5, 0.5], ["F", "24e", 0.2868, 0, 0]]}}, "values": {"formation_energy_eV_per_atom": -2.975, "energy_above_hull_meV_per_atom": 0, "cohesive_energy_eV_per_atom": 4.36, "band_gap_eV": 5.03, "gap_is_direct": true, "least_direct_gap_eV": 5.03, "density_g_per_cm3": 6.03, "volume_Å3_per_atom": 16.21, "magnetic_order": "none", "formation_energy_with_spin_orbit_eV_per_atom": -2.934, "band_gap_with_spin_orbit_eV": 4.77, "least_direct_gap_with_spin_orbit_eV": 4.77, "dimensions_of_bonding": 3, "is_polar": false, "nearest_neighbours_Å": {"Al–F": 1.81, "K–F": 2.51, "Tl–F": 3.08}, "neighbours": {"K": "6 F at 2.51 Å [KF₆ octahedron]", "Tl": "12 F at 3.08 Å [distorted TlF₁₂ cuboctahedron]", "Al": "6 F at 1.81 Å [AlF₆ octahedron]", "F": "1 Al at 1.81 Å, 1 K at 2.51 Å and 4 Tl at 3.08 Å"}, "shortest_distances_of_other_pairs_Å": {"K–Tl": 3.75, "Tl–Al": 3.75}, "lowest_mixture_of_other_formulas": [{"formula": "Tl3AlF6", "space_group": "Pnma", "share_of_atoms": 0.667, "formation_energy_eV_per_atom": -2.735, "structure_is_by_analogy": true}, {"formula": "K3AlF6", "space_group": "I4/m", "share_of_atoms": 0.333, "formation_energy_eV_per_atom": -3.439, "structure_is_from": "the Materials Project"}], "energy_above_that_mixture_meV_per_atom": -6}, "notes_on_the_results": {"notes": ["In a separate calculation of its elastic constants at 0 K, a strain lowered the structure's energy, so it came out mechanically unstable. These values are for it undistorted.", "Through its 12 F, Tl shares faces with 6 Tl and 4 Al, and corners with 12 Tl. Through its 6 F, Al shares faces with 8 Tl. That count leaves out K.", "Another structure of this formula, one from Alexandria in space group R-3m, lies 2 meV per atom below the crystal, which counts as a tie, and its volume is about 2% larger.", "The relaxed crystal is itself among the listed phases, one from our own calculations.", "No moments survive from a start with parallel spins.", "The band gap is direct, at X."]}, "run_times": {"relaxation_and_ground_state": ["The learned potential PET-MAD, first guess at the structure, which DFT may not use (10 atoms): 11 s on 4 vCPUs (Intel Xeon).", "Our DFT code, r²SCAN single point, 3 runs (10 atoms): from 4 s (4×4×4 k-mesh, spin-polarised) to 4 s (4×4×4 k-mesh) on 4 vCPUs (AMD EPYC), summing to 12 s.", "Our DFT code, r²SCAN relaxation (10 atoms, 4×4×4 k-mesh, 5 steps): 8 s on 4 vCPUs (AMD EPYC).", "Our DFT code, r²SCAN single point with band energies, 3 runs (10 atoms, 4×4×4 k-mesh): from 4 s (bands at 21 k-points) to 7 s (bands at 32 k-points) on 4 vCPUs (AMD EPYC), summing to 16 s.", "Our DFT code, r²SCAN+SOC single point with band energies (10 atoms, 4×4×4 k-mesh, bands at 8 k-points): 7 s on 4 vCPUs (AMD EPYC).", "Our DFT code, r²SCAN+SOC single point with band energies (10 atoms, 4×4×4 k-mesh, with a search for the band edges over many further k-points): 6 s on 16 vCPUs (AMD EPYC).", "Together these used 5.2 vCPU-minutes."]}}